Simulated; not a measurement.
{"what": "The least recoil energy that knocks O off a surface, as in sputtering and in the ion step of plasma atomic layer etching", "surface": "bare anatase TiO₂(001)", "kick": "It's given to the O atom, along the outward normal.", "series": "Other records change the material, its ending, the modifier, its coverage, the kicked atoms or the angle.", "method": "Born–Oppenheimer molecular dynamics in plane-wave PAW DFT, with r²SCAN in VASP, a cutoff of 400 eV and no dipole correction. It has Γ alone, Gaussian smearing of 0.08 eV, whose free energy it follows, and the PAW files O and Ti_pv.", "search": "The kicked atoms are given one common velocity, and the rest start still, at 0 K. Velocity Verlet moves them on VASP's forces, with no thermostat and a time step that keeps each move under about 0.1 Å. As bonds stretch, the electrons are solved again from spin-polarised starts, and a lower state is taken. A trial near the threshold then goes back to about where that state became the lower. The energy that it still gains is added to the outward motion of the kicked atoms and their ligands. A trial ends once the leading atom has turned back, or has come clear, with whatever it carries, by 2.5 Å more than the covalent radii's sum and at least 4 Å, or by 0.8 Å less once it's over the whole slab and pulled by under 0.2 eV/Å. One that does neither in 1.6 ps or 700 steps, or that nears the slab's next image, counts as not leaving. One that is clear counts as leaving if it has energy to spare. That is its kinetic energy along the normal, less the binding that remains and the numerical drift of the total energy, of which a hot molecule, or one with atoms that weren't kicked, is charged only its rise's share. The binding comes from the slab and the fragment calculated apart, each neutral and as it stands. Kicks are tried until one that takes it off and one that doesn't lie within 6%. That assumes that a stronger kick never does less, which can fail where the atom runs into others or can take them with it. Where that seemed likely, a weaker kick was tried too.", "limits": "This is one site and one direction, and counts only the first flight. What leaves is taken to be neutral, and the electrons stay in their lowest state that was found. Their total spin is free to change, which a real flight may be too quick for, and would then cost more. There are no vibrations, which would spread the threshold, and no spin–orbit coupling, which would lower it for a heavy open-shell atom. It isn't the ion energy at which sputtering begins, since an ion passes on only part of its energy, and that has to be turned outwards.", "check_against_measurements": "Three thresholds in r²SCAN were checked against electron-beam damage. A threshold's largest part is the energy to free an atom, which was checked by 24 elements' cohesive energies, without zero-point or spin–orbit terms. In r²SCAN those are a mean of 0.36 eV (6%) off, and the differences between elements 0.51 eV (25%), of which 94% have the right sign. The three thresholds meet the marks that were set beforehand, and those differences miss theirs, of 20%. Neither check has a surface of this sort, so it's unchecked.", "slab": "Ti₃₆O₇₂, over 128 Å². The slab was cut from the bulk crystal, with 4 trilayers, of which the lowest 2 are held. Its back is bare and relaxed. This slab is the plain cut, which leaves out any reconstruction of the real clean face. An adsorbate can open its strained Ti–O–Ti bridges. Its lattice is r²SCAN+rVV10's, from our DFT code. Its free atoms were relaxed in r²SCAN in VASP, to a largest force of 0.04 eV/Å.", "threshold_in_r²SCAN": {"eV": 9.92, "between_eV": [9.64, 10.17], "found": "where the spare energy vanishes, by interpolation", "the_O_leaves_just_above_it_as": "O", "ratio_to_the_frozen_removal_energy": 1.14}, "the_kicked_atoms": {"about": "In r²SCAN, before the kick. Bonds are judged by distance, up to 1.25 times the covalent radii's sum, but none is counted between a compound's cations, and only one for an H on a non-metal. Bader's charges scatter by about 0.1 e between like atoms.", "kicked_mass_Da": 16.0, "depth_of_the_O_under_the_highest_atom_Å": 0.01, "bonds_to_the_rest_Å": {"O–Ti": [1.76, 2.17]}, "Bader_charges_e": {"the_kicked_O": -1.08, "mean_of_the_atoms_that_hold_it": {"Ti": 2.22}}, "the_slab's_gap_on_these_k_points_eV": 2.5}, "frozen_removal_energy": {"about": "The energy to take the kicked atoms far away with every atom frozen, theirs and the slab's, as single points on the r²SCAN structure. The slab and the free atoms are each neutral, and each the lowest that a few starting spins led to. The other methods start from r²SCAN's electronic states, and only rVV10 has long-range dispersion. Nothing relaxes, so it's more than a desorption energy.", "eV": {"r²SCAN": 8.67, "r²SCAN+rVV10": 8.76, "PBEsol": 9.05, "RPBE": 8.22, "HSE06": 8.13}, "the_methods": "agree that it costs energy", "spread_eV": 0.92, "spread_%_of_r²SCAN's": 10.6, "moments_in_r²SCAN_μB": {"free O": 2, "the slab that is left": 0.28}}, "trials_in_r²SCAN": [{"kick_eV": 9.64, "outcome": "O comes clear, but would fall back", "after_fs": 107, "steps_calculated": 57, "highest_rise_Å": 3.89, "kinetic_energy_along_the_normal_eV": 0.07, "binding_that_remains_eV": 0.24, "spare_eV": -0.32, "gained_by_changes_of_spin_state_eV": 0.02, "drift_of_the_total_energy_%_of_the_kick": 1.5}, {"kick_eV": 10.17, "outcome": "O leaves", "after_fs": 74, "steps_calculated": 52, "highest_rise_Å": 4.01, "kinetic_energy_along_the_normal_eV": 0.69, "binding_that_remains_eV": 0.3, "spare_eV": 0.29, "drift_of_the_total_energy_%_of_the_kick": 1.0}, {"kick_eV": 12.44, "outcome": "O leaves", "after_fs": 52, "steps_calculated": 48, "highest_rise_Å": 4.23, "kinetic_energy_along_the_normal_eV": 3.35, "binding_that_remains_eV": 0.28, "spare_eV": 2.93, "gained_by_changes_of_spin_state_eV": 0.27, "drift_of_the_total_energy_%_of_the_kick": 1.1}], "the_slowest_flight_that_left": {"about": "In r²SCAN, after the kick of 10.17 eV. The rise, the kinetic energy and the pull are along the normal, for the centre of mass of the kicked atoms with any ligands that hung on them, less any that have broken away. Their moment is that within the PAW spheres, which hold only part of it.", "columns": ["fs", "rise_Å", "kinetic_energy_eV", "the_cell's_potential_energy_eV", "pull_back_eV_per_Å", "moment_μB"], "rows": [[4.93, 0.54, 9.25, 0.94, 3.38, 0.0], [10.32, 1.07, 6.88, 3.16, 5.08, 0.0], [15.59, 1.51, 4.66, 5.12, 4.93, 0.0], [23.34, 2.02, 2.99, 6.5, 2.32, 0.91], [32.7, 2.53, 1.97, 7.1, 1.72, 1.08], [43.88, 3.02, 1.3, 7.24, 1.05, 1.22], [59.25, 3.56, 0.86, 7.66, 0.57, 1.28], [73.99, 4.01, 0.69, 7.7, 0.18, 1.35]], "hardest_pull_eV_per_Å": 5.14, "at_a_rise_of_Å": 1.16, "as_O_comes_clear": {"angle_from_the_normal_deg": 35, "kinetic_energy_of_its_sideways_motion_eV": 0.35, "kinetic_energy_of_the_slab_eV": 1.58, "largest_move_of_an_atom_of_the_slab_Å": 0.5}}, "least_energy_of_a_particle_that_could_give_the_kick": {"about": "By the kinematics of one elastic head-on collision, from the r²SCAN threshold. They hold only for one direct hit from behind the atom, as by an electron that has crossed a thin foil, and aren't thresholds for a plasma's ions.", "an_ion_eV": {"He": 15.5, "Ne": 10.1, "Ar": 12.1, "Kr": 18.4, "Xe": 25.6}, "an_electron_keV": 67.8}, "tests_of_the_method": {"The frozen removal energy in r²SCAN on a shifted 2×2 mesh": {"eV": 8.69, "difference_eV": 0.02, "difference_%": 0.3}}, "structure": {"about": "In Å, with atoms counted from 0.", "cell": [[11.325, 0.0, 0.0], [0.0, 11.325, 0.0], [0.0, 0.0, 22.1]], "symbols": ["O", "O", "O", "O", "O", "O", "O", "O", "O", "Ti", "Ti", "Ti", "Ti", "Ti", "Ti", "Ti", "Ti", "Ti", "O", "O", "O", "O", "O", "O", "O", "O", "O", "O", "O", "O", "O", "O", "O", "O", "O", "O", "Ti", "Ti", "Ti", "Ti", "Ti", "Ti", "Ti", "Ti", "Ti", "O", "O", "O", "O", "O", "O", "O", "O", "O", "O", "O", "O", "O", "O", "O", "O", "O", "O", "Ti", "Ti", "Ti", "Ti", "Ti", "Ti", "Ti", "Ti", "Ti", "O", "O", "O", "O", "O", "O", "O", "O", "O", "O", "O", "O", "O", "O", "O", "O", "O", "O", "Ti", "Ti", "Ti", "Ti", "Ti", "Ti", "Ti", "Ti", "Ti", "O", "O", "O", "O", "O", "O", "O", "O", "O"], "positions": [[11.319, 2.027, 2.0], [11.319, 5.802, 2.0], [11.319, 9.577, 2.0], [3.769, 2.027, 2.0], [3.769, 5.802, 2.0], [3.769, 9.577, 2.0], [7.544, 2.027, 2.0], [7.544, 5.802, 2.0], [7.544, 9.577, 2.0], [11.319, 11.231, 2.552], [11.319, 3.681, 2.552], [11.319, 7.456, 2.552], [3.769, 11.231, 2.552], [3.769, 3.681, 2.552], [3.769, 7.456, 2.552], [7.544, 11.231, 2.552], [7.544, 3.681, 2.552], [7.544, 7.456, 2.552], [1.882, 0.134, 2.915], [1.882, 3.909, 2.915], [1.882, 7.684, 2.915], [5.657, 0.134, 2.915], [5.657, 3.909, 2.915], [5.657, 7.684, 2.915], [9.432, 0.134, 2.915], [9.432, 3.909, 2.915], [9.432, 7.684, 2.915], [11.319, 11.187, 4.476], [11.319, 3.637, 4.476], [11.319, 7.412, 4.476], [3.769, 11.187, 4.476], [3.769, 3.637, 4.476], [3.769, 7.412, 4.476], [7.544, 11.187, 4.476], [7.544, 3.637, 4.476], [7.544, 7.412, 4.476], [1.882, 11.311, 4.87], [1.882, 3.761, 4.87], [1.882, 7.536, 4.87], [5.657, 11.311, 4.87], [5.657, 3.761, 4.87], [5.657, 7.536, 4.87], [9.432, 11.311, 4.87], [9.432, 3.761, 4.87], [9.432, 7.536, 4.87], [1.882, 1.839, 5.29], [1.882, 5.614, 5.29], [1.882, 9.389, 5.29], [5.657, 1.839, 5.29], [5.657, 5.614, 5.29], [5.657, 9.389, 5.29], [9.432, 1.839, 5.29], [9.432, 5.614, 5.29], [9.432, 9.389, 5.29], [1.875, 11.278, 6.872], [1.874, 3.728, 6.87], [1.874, 7.504, 6.87], [5.662, 11.278, 6.872], [5.661, 3.728, 6.869], [5.661, 7.503, 6.869], [9.442, 11.278, 6.872], [9.442, 3.728, 6.87], [9.443, 7.504, 6.87], [1.884, 1.879, 7.289], [1.883, 5.653, 7.291], [1.884, 9.427, 7.292], [5.66, 1.879, 7.29], [5.66, 5.652, 7.289], [5.66, 9.426, 7.29], [9.434, 1.88, 7.29], [9.435, 5.654, 7.292], [9.434, 9.427, 7.292], [11.322, 1.755, 7.698], [11.321, 5.511, 7.697], [11.321, 9.299, 7.698], [3.77, 1.754, 7.69], [3.771, 5.509, 7.688], [3.771, 9.295, 7.691], [7.549, 1.754, 7.692], [7.548, 5.509, 7.689], [7.548, 9.295, 7.692], [1.886, 2.02, 9.262], [1.886, 5.813, 9.255], [1.886, 9.56, 9.261], [5.659, 2.022, 9.255], [5.659, 5.815, 9.248], [5.659, 9.562, 9.255], [9.433, 2.019, 9.263], [9.433, 5.813, 9.257], [9.432, 9.559, 9.262], [11.323, 1.8, 9.632], [11.322, 5.583, 9.631], [11.322, 9.348, 9.633], [3.773, 1.798, 9.628], [3.773, 5.58, 9.625], [3.773, 9.346, 9.629], [7.545, 1.798, 9.629], [7.545, 5.58, 9.626], [7.545, 9.346, 9.63], [11.323, 0.122, 10.174], [11.324, 3.907, 10.179], [11.324, 7.674, 10.184], [3.782, 0.122, 10.171], [3.781, 3.908, 10.176], [3.782, 7.673, 10.183], [7.536, 0.122, 10.172], [7.535, 3.909, 10.177], [7.535, 7.673, 10.184]], "held_atoms": [0, 1, 2, 3, 4, 5, 6, 7, 8, 9, 10, 11, 12, 13, 14, 15, 16, 17, 18, 19, 20, 21, 22, 23, 24, 25, 26, 27, 28, 29, 30, 31, 32, 33, 34, 35, 36, 37, 38, 39, 40, 41, 42, 43, 44, 45, 46, 47, 48, 49, 50, 51, 52, 53], "kicked_atoms": [99], "direction_of_the_kick": [0, 0, 1], "moves_of_over_0.2_Å_by_the_end_of_the_trial_at_10.17_eV": {"O 72": [0.0, 0.01, 0.23], "O 81": [-0.09, -0.33, 0.34], "O 83": [-0.17, 0.14, 0.24], "O 87": [0.09, -0.33, 0.34], "O 89": [0.17, 0.14, 0.24], "Ti 90": [0.0, 0.41, 0.29], "Ti 92": [0.0, -0.41, 0.0], "O 99": [0.0, 1.2, 4.01], "O 100": [0.0, 0.15, 0.21], "O 101": [0.0, -0.34, 0.04]}}, "run_times": ["r²SCAN relaxation in VASP (108 atoms): 479 s on 32 vCPUs (AMD EPYC).", "single point in VASP (r²SCAN), 7 runs (107 to 108 atoms): 164 to 1,321 s each on 32 vCPUs (AMD EPYC, Intel Xeon).", "single points of a free atom or molecule in VASP, in several spin states (r²SCAN) (1 atoms): 37 s on 16 vCPUs (AMD EPYC).", "a leg of a r²SCAN trajectory in VASP, 11 runs (108 atoms): 1,541 to 5,091 s each on 32 vCPUs (AMD EPYC, Intel Xeon).", "single points in VASP (r²SCAN, r²SCAN+rVV10, PBEsol, RPBE), 2 runs (107 to 108 atoms): 219 to 737 s each on 32 vCPUs (AMD EPYC).", "single points of a free atom or molecule in VASP, in several spin states (r²SCAN, r²SCAN+rVV10, PBEsol, RPBE) (1 atoms): 45 s on 16 vCPUs (AMD EPYC).", "r²SCAN single point in VASP, with Bader's charges by critic2 (108 atoms): 153 s on 32 vCPUs (AMD EPYC).", "single points in VASP (r²SCAN, HSE06), 2 runs (107 to 108 atoms): 1,256 to 2,991 s each on 32 vCPUs (AMD EPYC).", "single points of a free atom or molecule in VASP, in several spin states (r²SCAN, HSE06) (1 atoms): 55 s on 16 vCPUs (AMD EPYC)."]}